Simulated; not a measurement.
{"material": "amorphous Y₀.₆Be₀.₄O₁.₃ on 4H-SiC", "family": "amorphous insulators on GaN and silicon carbide", "design": {"channel": "4H-SiC", "host": "Y", "guest": "Be", "share": 0.4, "nitrogen": 0}, "what": "one periodic stack of amorphous Y₀.₆Be₀.₄O₁.₃ and 4H-SiC(0001), with two interfaces", "formula": "Be19Y28C120H24O73Si120", "method": "Quenched from the melt with the learned potential PET-MAD, and partly relaxed in r²SCAN with the channel's inner planes held. The barriers use this stack's line-up, HSE06 edges for the channel, and dielectric-dependent PBE0 edges for the vibrating glass. The channel is two mirrored halves, whose backs are capped with hydrogen and face each other across a gap.", "check_against_measurements": {"summary": "Barriers for holes were compared with 18 photoemission values from three groups, mostly of simple oxides on GaN. A change of insulator within one group's values was 0.63 eV off, against 1.03 eV for predicting no change, but among the metal oxides alone it was hardly better than predicting no change. Barriers for electrons failed the same check (1.6 eV off, no better than no change), and oxynitrides, the interface's own dipole and the other properties are unchecked.", "properties": {"barrier for holes": {"bar": "missed, with an error in a change of 0.63 eV, where 0.5 was allowed and predicting no change gives 1.03", "least_change_taken_as_resolved": "0.65 eV"}}, "failed": {"barrier for electrons": "an error in a change of 1.63 eV, against a bar of 0.50 and 1.60 for predicting no change"}}, "known_limit": "Against 12 measured cases on GaN and SiC, ten of this method's conduction edges were within about 0.8 eV, as often high as low. MgO's was about 3 eV too low, and that of an oxide of Al and Ti 1.5 eV too high. So a change in the barrier for electrons between insulators was no better than predicting none.", "caveats": ["By our own rule, a cell is partly crystallised if its cations' strongest Bragg peak is over half a perfect crystal's. Glassy ones have 0.15 to 0.4 of it, and some lie between.", "The hybrid's gaps of these glasses can miss those of real films by about 2 eV either way. Silica's is 9.9 eV against a measured 8.9 (Afanas'ev and Stesmans, 2000), and MgO's barriers on GaN are 2.3 eV for holes and 0.1 for electrons, against a measured 1.2 and 2.8 (Supardan and colleagues, 2019)."], "quench_ps": 13.8, "partly_crystallised": false, "strongest_bragg_peak_of_the_cations": 0.232, "barriers_ev": {"electrons": 0.586, "holes": 2.624}, "r2scan_gap_at_one_k_point_ev": 2.932, "largest_force_left_ev_angstrom": 0.101, "structure_from_learned_potential": {"lattice_angstrom": [[9.228, 5.328, 0.0], [-9.228, 5.328, 0.0], [0.0, 0.0, 45.157]], "sites_fractional": [["Si", 0.9957, 0.5025, 0.6076], ["Si", 0.1711, 0.8383, 0.6077], ["Si", 0.0047, 0.0048, 0.6075], ["Si", 0.1675, 0.3324, 0.6064], ["Si", 0.3312, 0.6672, 0.608], ["Si", 0.3347, 0.1725, 0.607], ["Si", 0.5009, 0.5061, 0.6062], ["Si", 0.6661, 0.8347, 0.6068], ["Si", 0.5022, 0.0067, 0.6073], ["Si", 0.6634, 0.3415, 0.6083], ["Si", 0.8323, 0.6708, 0.6077], ["Si", 0.8335, 0.171, 0.6077], ["C", 0.1662, 0.6688, 0.5937], ["C", 0.3355, 0.0052, 0.5934], ["C", 0.1673, 0.1679, 0.5921], ["C", 0.3323, 0.5023, 0.5932], ["C", 0.4991, 0.8359, 0.594], ["C", 0.499, 0.3384, 0.5929], ["C", 0.6671, 0.6706, 0.5924], ["C", 0.8345, 0.0027, 0.5943], ["C", 0.6681, 0.1737, 0.5938], ["C", 0.831, 0.5035, 0.5934], ["C", 0.0022, 0.8369, 0.594], ["C", 0.0007, 0.3361, 0.5937], ["Si", 0.1665, 0.667, 0.5516], ["Si", 0.3336, 0.0008, 0.5514], ["Si", 0.1666, 0.1665, 0.5508], ["Si", 0.3329, 0.5004, 0.5512], ["Si", 0.4995, 0.8335, 0.5516], ["Si", 0.4999, 0.3341, 0.5512], ["Si", 0.6669, 0.6672, 0.551], ["Si", 0.8336, 0.0004, 0.5516], ["Si", 0.667, 0.1683, 0.5516], ["Si", 0.8327, 0.5004, 0.5515], ["Si", 0.0005, 0.8339, 0.5517], ["Si", 0.9999, 0.3338, 0.5515], ["C", 0.1667, 0.5, 0.5373], ["C", 0.3333, 0.8333, 0.5373], ["C", 0.1667, 1.0, 0.5373], ["C", 0.3333, 0.3333, 0.5373], ["C", 0.5, 0.6667, 0.5373], ["C", 0.5, 0.1667, 0.5373], ["C", 0.6667, 0.5, 0.5373], ["C", 0.8333, 0.8333, 0.5373], ["C", 0.6667, 1.0, 0.5373], ["C", 0.8333, 0.3333, 0.5373], ["C", 0.0, 0.6667, 0.5373], ["C", 0.0, 0.1667, 0.5373], ["Si", 0.1667, 0.5, 0.4953], ["Si", 0.3333, 0.8333, 0.4953], ["Si", 0.1667, 1.0, 0.4953], ["Si", 0.3333, 0.3333, 0.4953], ["Si", 0.5, 0.6667, 0.4953], ["Si", 0.5, 0.1667, 0.4953], ["Si", 0.6667, 0.5, 0.4953], ["Si", 0.8333, 0.8333, 0.4953], ["Si", 0.6667, 1.0, 0.4953], ["Si", 0.8333, 0.3333, 0.4953], ["Si", 0.0, 0.6667, 0.4953], ["Si", 0.0, 0.1667, 0.4953], ["C", 0.1667, 0.6667, 0.4814], ["C", 0.3333, 0.0, 0.4814], ["C", 0.1667, 0.1667, 0.4814], ["C", 0.3333, 0.5, 0.4814], ["C", 0.5, 0.8333, 0.4814], ["C", 0.5, 0.3333, 0.4814], ["C", 0.6667, 0.6667, 0.4814], ["C", 0.8333, 0.0, 0.4814], ["C", 0.6667, 0.1667, 0.4814], ["C", 0.8333, 0.5, 0.4814], ["C", 0.0, 0.8333, 0.4814], ["C", 0.0, 0.3333, 0.4814], ["Si", 0.1667, 0.6667, 0.4396], ["Si", 0.3333, 0.0, 0.4396], ["Si", 0.1667, 0.1667, 0.4396], ["Si", 0.3333, 0.5, 0.4396], ["Si", 0.5, 0.8333, 0.4396], ["Si", 0.5, 0.3333, 0.4396], ["Si", 0.6667, 0.6667, 0.4396], ["Si", 0.8333, 0.0, 0.4396], ["Si", 0.6667, 0.1667, 0.4396], ["Si", 0.8333, 0.5, 0.4396], ["Si", 0.0, 0.8333, 0.4396], ["Si", 0.0, 0.3333, 0.4396], ["C", 1.0, 0.5, 0.4258], ["C", 0.1667, 0.8333, 0.4258], ["C", 0.0, 0.0, 0.4258], ["C", 0.1667, 0.3333, 0.4258], ["C", 0.3333, 0.6667, 0.4258], ["C", 0.3333, 0.1667, 0.4258], ["C", 0.5, 0.5, 0.4258], ["C", 0.6667, 0.8333, 0.4258], ["C", 0.5, 1.0, 0.4258], ["C", 0.6667, 0.3333, 0.4258], ["C", 0.8333, 0.6667, 0.4258], ["C", 0.8333, 0.1667, 0.4258], ["Si", 1.0, 0.5, 0.3838], ["Si", 0.1667, 0.8333, 0.3838], ["Si", 0.0, 0.0, 0.3838], ["Si", 0.1667, 0.3333, 0.3838], ["Si", 0.3333, 0.6667, 0.3838], ["Si", 0.3333, 0.1667, 0.3838], ["Si", 0.5, 0.5, 0.3838], ["Si", 0.6667, 0.8333, 0.3838], ["Si", 0.5, 1.0, 0.3838], ["Si", 0.6667, 0.3333, 0.3838], ["Si", 0.8333, 0.6667, 0.3838], ["Si", 0.8333, 0.1667, 0.3838], ["C", 0.1667, 0.6667, 0.3699], ["C", 0.3333, 0.0, 0.3699], ["C", 0.1667, 0.1667, 0.3699], ["C", 0.3333, 0.5, 0.3699], ["C", 0.5, 0.8333, 0.3699], ["C", 0.5, 0.3333, 0.3699], ["C", 0.6667, 0.6667, 0.3699], ["C", 0.8333, 0.0, 0.3699], ["C", 0.6667, 0.1667, 0.3699], ["C", 0.8333, 0.5, 0.3699], ["C", 0.0, 0.8333, 0.3699], ["C", 0.0, 0.3333, 0.3699], ["H", 0.1667, 0.6667, 0.3462], ["H", 0.3333, 0.0, 0.3462], ["H", 0.1667, 0.1667, 0.3462], ["H", 0.3333, 0.5, 0.3462], ["H", 0.5, 0.8333, 0.3462], ["H", 0.5, 0.3333, 0.3462], ["H", 0.6667, 0.6667, 0.3462], ["H", 0.8333, 0.0, 0.3462], ["H", 0.6667, 0.1667, 0.3462], ["H", 0.8333, 0.5, 0.3462], ["H", 0.0, 0.8333, 0.3462], ["H", 0.0, 0.3333, 0.3462], ["Si", 0.001, 0.4931, 0.9986], ["Si", 0.1629, 0.8308, 0.9981], ["Si", 0.0041, 0.0076, 0.0008], ["Si", 0.1685, 0.3328, 0.0005], ["Si", 0.3333, 0.6621, 0.9979], ["Si", 0.3323, 0.1668, 0.0017], ["Si", 0.4982, 0.4983, 0.9982], ["Si", 0.6772, 0.8295, 0.0012], ["Si", 0.4993, 0.9932, 0.9989], ["Si", 0.668, 0.3301, 0.0009], ["Si", 0.8307, 0.6571, 0.9997], ["Si", 0.8276, 0.159, 0.9989], ["C", 0.1672, 0.6648, 0.0122], ["C", 0.3328, 0.997, 0.0128], ["C", 0.1688, 0.1685, 0.0154], ["C", 0.3335, 0.4991, 0.0136], ["C", 0.5026, 0.8285, 0.0123], ["C", 0.501, 0.3333, 0.0135], ["C", 0.6658, 0.6584, 0.0141], ["C", 0.8362, 0.0009, 0.0149], ["C", 0.6635, 0.1609, 0.0137], ["C", 0.8362, 0.4957, 0.0141], ["C", 0.997, 0.8327, 0.0124], ["C", 0.9982, 0.327, 0.013], ["Si", 0.1668, 0.6663, 0.0548], ["Si", 0.3333, 0.9992, 0.0553], ["Si", 0.1668, 0.1672, 0.0565], ["Si", 0.3335, 0.5003, 0.0555], ["Si", 0.5001, 0.8323, 0.0551], ["Si", 0.5003, 0.334, 0.0556], ["Si", 0.6662, 0.6646, 0.0557], ["Si", 0.8341, 0.0007, 0.0561], ["Si", 0.666, 0.1654, 0.0556], ["Si", 0.8342, 0.4995, 0.0557], ["Si", 0.9992, 0.8331, 0.0552], ["Si", 0.9995, 0.3322, 0.0553], ["C", 0.1667, 0.5, 0.0696], ["C", 0.3333, 0.8333, 0.0696], ["C", 0.1667, 1.0, 0.0696], ["C", 0.3333, 0.3333, 0.0696], ["C", 0.5, 0.6667, 0.0696], ["C", 0.5, 0.1667, 0.0696], ["C", 0.6667, 0.5, 0.0696], ["C", 0.8333, 0.8333, 0.0696], ["C", 0.6667, 1.0, 0.0696], ["C", 0.8333, 0.3333, 0.0696], ["C", 0.0, 0.6667, 0.0696], ["C", 0.0, 0.1667, 0.0696], ["Si", 0.1667, 0.5, 0.1115], ["Si", 0.3333, 0.8333, 0.1115], ["Si", 0.1667, 1.0, 0.1115], ["Si", 0.3333, 0.3333, 0.1115], ["Si", 0.5, 0.6667, 0.1115], ["Si", 0.5, 0.1667, 0.1115], ["Si", 0.6667, 0.5, 0.1115], ["Si", 0.8333, 0.8333, 0.1115], ["Si", 0.6667, 1.0, 0.1115], ["Si", 0.8333, 0.3333, 0.1115], ["Si", 0.0, 0.6667, 0.1115], ["Si", 0.0, 0.1667, 0.1115], ["C", 0.1667, 0.6667, 0.1255], ["C", 0.3333, 0.0, 0.1255], ["C", 0.1667, 0.1667, 0.1255], ["C", 0.3333, 0.5, 0.1255], ["C", 0.5, 0.8333, 0.1255], ["C", 0.5, 0.3333, 0.1255], ["C", 0.6667, 0.6667, 0.1255], ["C", 0.8333, 0.0, 0.1255], ["C", 0.6667, 0.1667, 0.1255], ["C", 0.8333, 0.5, 0.1255], ["C", 0.0, 0.8333, 0.1255], ["C", 0.0, 0.3333, 0.1255], ["Si", 0.1667, 0.6667, 0.1673], ["Si", 0.3333, 0.0, 0.1673], ["Si", 0.1667, 0.1667, 0.1673], ["Si", 0.3333, 0.5, 0.1673], ["Si", 0.5, 0.8333, 0.1673], ["Si", 0.5, 0.3333, 0.1673], ["Si", 0.6667, 0.6667, 0.1673], ["Si", 0.8333, 0.0, 0.1673], ["Si", 0.6667, 0.1667, 0.1673], ["Si", 0.8333, 0.5, 0.1673], ["Si", 0.0, 0.8333, 0.1673], ["Si", 0.0, 0.3333, 0.1673], ["C", 1.0, 0.5, 0.1811], ["C", 0.1667, 0.8333, 0.1811], ["C", 0.0, 0.0, 0.1811], ["C", 0.1667, 0.3333, 0.1811], ["C", 0.3333, 0.6667, 0.1811], ["C", 0.3333, 0.1667, 0.1811], ["C", 0.5, 0.5, 0.1811], ["C", 0.6667, 0.8333, 0.1811], ["C", 0.5, 1.0, 0.1811], ["C", 0.6667, 0.3333, 0.1811], ["C", 0.8333, 0.6667, 0.1811], ["C", 0.8333, 0.1667, 0.1811], ["Si", 1.0, 0.5, 0.223], ["Si", 0.1667, 0.8333, 0.223], ["Si", 0.0, 0.0, 0.223], ["Si", 0.1667, 0.3333, 0.223], ["Si", 0.3333, 0.6667, 0.223], ["Si", 0.3333, 0.1667, 0.223], ["Si", 0.5, 0.5, 0.223], ["Si", 0.6667, 0.8333, 0.223], ["Si", 0.5, 1.0, 0.223], ["Si", 0.6667, 0.3333, 0.223], ["Si", 0.8333, 0.6667, 0.223], ["Si", 0.8333, 0.1667, 0.223], ["C", 0.1667, 0.6667, 0.237], ["C", 0.3333, 0.0, 0.237], ["C", 0.1667, 0.1667, 0.237], ["C", 0.3333, 0.5, 0.237], ["C", 0.5, 0.8333, 0.237], ["C", 0.5, 0.3333, 0.237], ["C", 0.6667, 0.6667, 0.237], ["C", 0.8333, 0.0, 0.237], ["C", 0.6667, 0.1667, 0.237], ["C", 0.8333, 0.5, 0.237], ["C", 0.0, 0.8333, 0.237], ["C", 0.0, 0.3333, 0.237], ["H", 0.1667, 0.6667, 0.2607], ["H", 0.3333, 0.0, 0.2607], ["H", 0.1667, 0.1667, 0.2607], ["H", 0.3333, 0.5, 0.2607], ["H", 0.5, 0.8333, 0.2607], ["H", 0.5, 0.3333, 0.2607], ["H", 0.6667, 0.6667, 0.2607], ["H", 0.8333, 0.0, 0.2607], ["H", 0.6667, 0.1667, 0.2607], ["H", 0.8333, 0.5, 0.2607], ["H", 0.0, 0.8333, 0.2607], ["H", 0.0, 0.3333, 0.2607], ["O", 0.8289, 0.6782, 0.6434], ["Y", 0.1266, 0.4619, 0.6719], ["O", 0.9148, 0.7915, 0.8314], ["O", 0.7602, 0.7124, 0.7782], ["O", 0.8096, 0.1394, 0.9629], ["O", 0.8917, 0.6278, 0.7183], ["Be", 0.87, 0.1405, 0.8368], ["O", 0.6034, 0.3461, 0.9066], ["O", 0.5637, 0.6569, 0.6935], ["O", 0.0302, 0.0428, 0.9642], ["Be", 0.1982, 0.2297, 0.831], ["O", 0.8163, 0.3078, 0.8976], ["Y", 0.0676, 0.0265, 0.7333], ["O", 0.2234, 0.1833, 0.6927], ["O", 0.3024, 0.4565, 0.7026], ["Be", 0.0482, 0.5274, 0.781], ["Be", 0.8841, 0.4843, 0.7257], ["O", 0.6627, 0.8238, 0.6438], ["Be", 0.33, 0.4949, 0.9481], ["Y", 0.798, 0.8396, 0.8701], ["Y", 0.646, 0.9158, 0.9324], ["O", 0.553, 0.4275, 0.7305], ["O", 0.3155, 0.9993, 0.9121], ["O", 0.3283, 0.6607, 0.6448], ["O", 0.4014, 0.9563, 0.812], ["O", 0.9862, 0.4977, 0.6435], ["O", 0.1709, 0.3161, 0.6429], ["O", 0.0106, 0.2451, 0.6998], ["O", 0.4667, 0.1647, 0.6986], ["Be", 0.2995, 0.0851, 0.6965], ["Y", 0.1578, 0.7378, 0.7354], ["O", 0.1529, 0.8307, 0.9622], ["O", 0.6444, 0.3455, 0.6445], ["O", 0.277, 0.3014, 0.8627], ["Y", 0.3802, 0.401, 0.7658], ["O", 0.2416, 0.3685, 0.8075], ["Y", 0.9372, 0.8392, 0.9374], ["Be", 0.2168, 0.3418, 0.893], ["Be", 0.0588, 0.7757, 0.884], ["O", 0.8884, 0.0285, 0.7569], ["O", 0.321, 0.1757, 0.9652], ["O", 0.7765, 0.324, 0.7171], ["Be", 0.5764, 0.6732, 0.6595], ["O", 0.4952, 0.9835, 0.9618], ["Y", 0.421, 0.5216, 0.8387], ["O", 0.3294, 0.6453, 0.961], ["O", 0.5147, 0.4295, 0.8086], ["O", 0.0721, 0.3506, 0.8873], ["Y", 0.4805, 0.1621, 0.9385], ["Y", 0.8855, 0.9299, 0.7983], ["O", 0.0068, 0.5002, 0.746], ["Be", 0.9328, 0.3299, 0.8734], ["Y", 0.974, 0.22, 0.9271], ["Y", 0.4459, 0.8126, 0.7791], ["O", 0.1638, 0.261, 0.7457], ["O", 0.6477, 0.0019, 0.6966], ["Be", 0.2376, 0.0742, 0.7895], ["Be", 0.6624, 0.2688, 0.8848], ["O", 0.8724, 0.2868, 0.8413], ["O", 0.6681, 0.3272, 0.9648], ["Be", 0.1774, 0.2958, 0.7113], ["Y", 0.4628, 0.3754, 0.6807], ["O", 0.1882, 0.8246, 0.8629], ["Be", 0.5577, 0.9597, 0.7251], ["Y", 0.5027, 0.9189, 0.8531], ["Y", 0.8456, 0.4748, 0.9328], ["Y", 0.9126, 0.2387, 0.7442], ["Y", 0.2625, 0.7782, 0.9257], ["O", 0.242, 0.1051, 0.8241], ["O", 0.8273, 0.1665, 0.6442], ["O", 0.0196, 0.6728, 0.9104], ["Y", 0.8314, 0.9975, 0.6741], ["O", 0.7076, 0.3258, 0.7955], ["O", 0.0163, 0.156, 0.8238], ["O", 0.5081, 0.5253, 0.6427], ["O", 0.7474, 0.979, 0.8377], ["Y", 0.5758, 0.2356, 0.7455], ["O", 0.7169, 0.8325, 0.9667], ["Be", 0.4317, 0.5983, 0.7159], ["O", 0.325, 0.1859, 0.6432], ["O", 0.1476, 0.6598, 0.6916], ["Y", 0.9954, 0.7515, 0.6754], ["O", 0.1837, 0.3326, 0.9633], ["O", 0.1917, 0.9313, 0.707], ["O", 0.9575, 0.5558, 0.8082], ["O", 0.3962, 0.8323, 0.7254], ["O", 0.629, 0.6007, 0.8611], ["O", 0.998, 0.4738, 0.9625], ["O", 0.8927, 0.8729, 0.7032], ["O", 0.6066, 0.0436, 0.7545], ["Y", 0.716, 0.676, 0.731], ["Y", 0.1335, 0.7971, 0.8166], ["Be", 0.0783, 0.3017, 0.8055], ["Y", 0.6733, 0.2006, 0.6729], ["O", 0.0237, 0.0249, 0.6446], ["O", 0.5569, 0.1576, 0.8621], ["O", 0.1029, 0.9368, 0.7771], ["O", 0.4619, 0.7321, 0.8236], ["O", 0.4697, 0.632, 0.7497], ["Y", 0.225, 0.0702, 0.8789], ["Be", 0.8671, 0.3679, 0.8105], ["Be", 0.1889, 0.1829, 0.9503], ["O", 0.0087, 0.8899, 0.8894], ["O", 0.7229, 0.7429, 0.9141], ["O", 0.2057, 0.6887, 0.781], ["O", 0.8297, 0.639, 0.9634], ["O", 0.3367, 0.4805, 0.9124], ["O", 0.1707, 0.1896, 0.9155], ["Be", 0.1761, 0.171, 0.6554], ["O", 0.4701, 0.8397, 0.899], ["O", 0.1839, 0.8443, 0.6441], ["Y", 0.3588, 0.8417, 0.6742], ["O", 0.8308, 0.0239, 0.9042], ["Y", 0.5563, 0.5258, 0.9102], ["Y", 0.7535, 0.5705, 0.8123], ["Y", 0.4966, 0.2004, 0.818], ["O", 0.48, 0.4997, 0.9617], ["O", 0.5052, 0.0142, 0.6436], ["O", 0.9881, 0.3519, 0.7892], ["O", 0.3749, 0.1767, 0.7718]]}, "structure_after_r2scan": {"lattice_angstrom": [[9.228, 5.328, 0.0], [-9.228, 5.328, 0.0], [0.0, 0.0, 45.157]], "sites_fractional": [["Si", 0.9949, 0.5014, 0.6075], ["Si", 0.1698, 0.8368, 0.6076], ["Si", 0.0037, 0.0036, 0.6072], ["Si", 0.1668, 0.3314, 0.6062], ["Si", 0.3301, 0.6659, 0.6078], ["Si", 0.3335, 0.1712, 0.6067], ["Si", 0.5, 0.5049, 0.6059], ["Si", 0.6645, 0.8329, 0.6066], ["Si", 0.5009, 0.0049, 0.6072], ["Si", 0.6623, 0.3402, 0.608], ["Si", 0.8317, 0.6699, 0.6075], ["Si", 0.8327, 0.1697, 0.6076], ["C", 0.1651, 0.6677, 0.5936], ["C", 0.3345, 0.0041, 0.5934], ["C", 0.1665, 0.1671, 0.592], ["C", 0.3316, 0.5012, 0.5931], ["C", 0.4981, 0.8348, 0.5939], ["C", 0.4981, 0.3372, 0.5928], ["C", 0.6664, 0.6694, 0.5923], ["C", 0.8333, 0.0014, 0.5943], ["C", 0.6671, 0.1723, 0.5939], ["C", 0.8303, 0.5025, 0.5934], ["C", 0.0015, 0.836, 0.5939], ["C", 1.0, 0.335, 0.5937], ["Si", 0.1663, 0.6667, 0.5516], ["Si", 0.3334, 0.0007, 0.5514], ["Si", 0.1665, 0.1664, 0.5508], ["Si", 0.3327, 0.5002, 0.5512], ["Si", 0.4992, 0.8332, 0.5515], ["Si", 0.4997, 0.3339, 0.5511], ["Si", 0.6668, 0.667, 0.5509], ["Si", 0.8334, 0.0001, 0.5516], ["Si", 0.6669, 0.1681, 0.5516], ["Si", 0.8326, 0.5002, 0.5515], ["Si", 0.0005, 0.8337, 0.5516], ["Si", 0.9999, 0.3336, 0.5515], ["C", 0.1667, 0.5, 0.5373], ["C", 0.3333, 0.8333, 0.5373], ["C", 0.1667, 1.0, 0.5373], ["C", 0.3333, 0.3333, 0.5373], ["C", 0.5, 0.6667, 0.5373], ["C", 0.5, 0.1667, 0.5373], ["C", 0.6667, 0.5, 0.5373], ["C", 0.8333, 0.8333, 0.5373], ["C", 0.6667, 1.0, 0.5373], ["C", 0.8333, 0.3333, 0.5373], ["C", 0.0, 0.6667, 0.5373], ["C", 0.0, 0.1667, 0.5373], ["Si", 0.1667, 0.5, 0.4953], ["Si", 0.3333, 0.8333, 0.4953], ["Si", 0.1667, 1.0, 0.4953], ["Si", 0.3333, 0.3333, 0.4953], ["Si", 0.5, 0.6667, 0.4953], ["Si", 0.5, 0.1667, 0.4953], ["Si", 0.6667, 0.5, 0.4953], ["Si", 0.8333, 0.8333, 0.4953], ["Si", 0.6667, 1.0, 0.4953], ["Si", 0.8333, 0.3333, 0.4953], ["Si", 0.0, 0.6667, 0.4953], ["Si", 0.0, 0.1667, 0.4953], ["C", 0.1667, 0.6667, 0.4814], ["C", 0.3333, 0.0, 0.4814], ["C", 0.1667, 0.1667, 0.4814], ["C", 0.3333, 0.5, 0.4814], ["C", 0.5, 0.8333, 0.4814], ["C", 0.5, 0.3333, 0.4814], ["C", 0.6667, 0.6667, 0.4814], ["C", 0.8333, 0.0, 0.4814], ["C", 0.6667, 0.1667, 0.4814], ["C", 0.8333, 0.5, 0.4814], ["C", 0.0, 0.8333, 0.4814], ["C", 0.0, 0.3333, 0.4814], ["Si", 0.1667, 0.6667, 0.4396], ["Si", 0.3333, 0.0, 0.4396], ["Si", 0.1667, 0.1667, 0.4396], ["Si", 0.3333, 0.5, 0.4396], ["Si", 0.5, 0.8333, 0.4396], ["Si", 0.5, 0.3333, 0.4396], ["Si", 0.6667, 0.6667, 0.4396], ["Si", 0.8333, 0.0, 0.4396], ["Si", 0.6667, 0.1667, 0.4396], ["Si", 0.8333, 0.5, 0.4396], ["Si", 0.0, 0.8333, 0.4396], ["Si", 0.0, 0.3333, 0.4396], ["C", 1.0, 0.5, 0.4258], ["C", 0.1667, 0.8333, 0.4258], ["C", 0.0, 0.0, 0.4258], ["C", 0.1667, 0.3333, 0.4258], ["C", 0.3333, 0.6667, 0.4258], ["C", 0.3333, 0.1667, 0.4258], ["C", 0.5, 0.5, 0.4258], ["C", 0.6667, 0.8333, 0.4258], ["C", 0.5, 1.0, 0.4258], ["C", 0.6667, 0.3333, 0.4258], ["C", 0.8333, 0.6667, 0.4258], ["C", 0.8333, 0.1667, 0.4258], ["Si", 1.0, 0.5, 0.3838], ["Si", 0.1667, 0.8333, 0.3838], ["Si", 0.0, 0.0, 0.3838], ["Si", 0.1667, 0.3333, 0.3838], ["Si", 0.3333, 0.6667, 0.3838], ["Si", 0.3333, 0.1667, 0.3838], ["Si", 0.5, 0.5, 0.3838], ["Si", 0.6667, 0.8333, 0.3838], ["Si", 0.5, 1.0, 0.3838], ["Si", 0.6667, 0.3333, 0.3838], ["Si", 0.8333, 0.6667, 0.3838], ["Si", 0.8333, 0.1667, 0.3838], ["C", 0.1667, 0.6667, 0.3699], ["C", 0.3333, 0.0, 0.3699], ["C", 0.1667, 0.1667, 0.3699], ["C", 0.3333, 0.5, 0.3699], ["C", 0.5, 0.8333, 0.3699], ["C", 0.5, 0.3333, 0.3699], ["C", 0.6667, 0.6667, 0.3699], ["C", 0.8333, 0.0, 0.3699], ["C", 0.6667, 0.1667, 0.3699], ["C", 0.8333, 0.5, 0.3699], ["C", 0.0, 0.8333, 0.3699], ["C", 0.0, 0.3333, 0.3699], ["H", 0.1667, 0.6667, 0.3462], ["H", 0.3333, 0.0, 0.3462], ["H", 0.1667, 0.1667, 0.3462], ["H", 0.3333, 0.5, 0.3462], ["H", 0.5, 0.8333, 0.3462], ["H", 0.5, 0.3333, 0.3462], ["H", 0.6667, 0.6667, 0.3462], ["H", 0.8333, 0.0, 0.3462], ["H", 0.6667, 0.1667, 0.3462], ["H", 0.8333, 0.5, 0.3462], ["H", 0.0, 0.8333, 0.3462], ["H", 0.0, 0.3333, 0.3462], ["Si", 0.0004, 0.4933, 0.9985], ["Si", 0.1639, 0.8311, 0.999], ["Si", 0.0027, 0.0059, 0.0004], ["Si", 0.1681, 0.3323, 0.0009], ["Si", 0.3321, 0.6611, 0.9989], ["Si", 0.3316, 0.1661, 0.002], ["Si", 0.4979, 0.4982, 0.9985], ["Si", 0.6697, 0.8274, 0.0011], ["Si", 0.4986, 0.9933, 0.9991], ["Si", 0.6684, 0.3313, 0.0005], ["Si", 0.8318, 0.6597, 0.9992], ["Si", 0.8274, 0.159, 0.9987], ["C", 0.1661, 0.6641, 0.0125], ["C", 0.3329, 0.9974, 0.0131], ["C", 0.1674, 0.1673, 0.0153], ["C", 0.3331, 0.4982, 0.0141], ["C", 0.4995, 0.8285, 0.013], ["C", 0.5008, 0.3329, 0.0135], ["C", 0.666, 0.6595, 0.0139], ["C", 0.8338, 0.9986, 0.0141], ["C", 0.6639, 0.1619, 0.0134], ["C", 0.8358, 0.4969, 0.0137], ["C", 0.9977, 0.833, 0.0126], ["C", 0.9978, 0.3271, 0.0129], ["Si", 0.1664, 0.666, 0.055], ["Si", 0.3335, 0.9993, 0.0555], ["Si", 0.1665, 0.1669, 0.0565], ["Si", 0.3335, 0.5, 0.0557], ["Si", 0.4995, 0.8324, 0.0553], ["Si", 0.5005, 0.334, 0.0556], ["Si", 0.6663, 0.6646, 0.0556], ["Si", 0.8337, 0.0001, 0.0557], ["Si", 0.6661, 0.1655, 0.0554], ["Si", 0.834, 0.4996, 0.0555], ["Si", 0.9991, 0.8332, 0.0552], ["Si", 0.9992, 0.332, 0.0553], ["C", 0.1667, 0.5, 0.0696], ["C", 0.3333, 0.8333, 0.0696], ["C", 0.1667, 1.0, 0.0696], ["C", 0.3333, 0.3333, 0.0696], ["C", 0.5, 0.6667, 0.0696], ["C", 0.5, 0.1667, 0.0696], ["C", 0.6667, 0.5, 0.0696], ["C", 0.8333, 0.8333, 0.0696], ["C", 0.6667, 1.0, 0.0696], ["C", 0.8333, 0.3333, 0.0696], ["C", 0.0, 0.6667, 0.0696], ["C", 0.0, 0.1667, 0.0696], ["Si", 0.1667, 0.5, 0.1115], ["Si", 0.3333, 0.8333, 0.1115], ["Si", 0.1667, 1.0, 0.1115], ["Si", 0.3333, 0.3333, 0.1115], ["Si", 0.5, 0.6667, 0.1115], ["Si", 0.5, 0.1667, 0.1115], ["Si", 0.6667, 0.5, 0.1115], ["Si", 0.8333, 0.8333, 0.1115], ["Si", 0.6667, 1.0, 0.1115], ["Si", 0.8333, 0.3333, 0.1115], ["Si", 0.0, 0.6667, 0.1115], ["Si", 0.0, 0.1667, 0.1115], ["C", 0.1667, 0.6667, 0.1255], ["C", 0.3333, 0.0, 0.1255], ["C", 0.1667, 0.1667, 0.1255], ["C", 0.3333, 0.5, 0.1255], ["C", 0.5, 0.8333, 0.1255], ["C", 0.5, 0.3333, 0.1255], ["C", 0.6667, 0.6667, 0.1255], ["C", 0.8333, 0.0, 0.1255], ["C", 0.6667, 0.1667, 0.1255], ["C", 0.8333, 0.5, 0.1255], ["C", 0.0, 0.8333, 0.1255], ["C", 0.0, 0.3333, 0.1255], ["Si", 0.1667, 0.6667, 0.1673], ["Si", 0.3333, 0.0, 0.1673], ["Si", 0.1667, 0.1667, 0.1673], ["Si", 0.3333, 0.5, 0.1673], ["Si", 0.5, 0.8333, 0.1673], ["Si", 0.5, 0.3333, 0.1673], ["Si", 0.6667, 0.6667, 0.1673], ["Si", 0.8333, 0.0, 0.1673], ["Si", 0.6667, 0.1667, 0.1673], ["Si", 0.8333, 0.5, 0.1673], ["Si", 0.0, 0.8333, 0.1673], ["Si", 0.0, 0.3333, 0.1673], ["C", 1.0, 0.5, 0.1811], ["C", 0.1667, 0.8333, 0.1811], ["C", 0.0, 0.0, 0.1811], ["C", 0.1667, 0.3333, 0.1811], ["C", 0.3333, 0.6667, 0.1811], ["C", 0.3333, 0.1667, 0.1811], ["C", 0.5, 0.5, 0.1811], ["C", 0.6667, 0.8333, 0.1811], ["C", 0.5, 1.0, 0.1811], ["C", 0.6667, 0.3333, 0.1811], ["C", 0.8333, 0.6667, 0.1811], ["C", 0.8333, 0.1667, 0.1811], ["Si", 1.0, 0.5, 0.223], ["Si", 0.1667, 0.8333, 0.223], ["Si", 0.0, 0.0, 0.223], ["Si", 0.1667, 0.3333, 0.223], ["Si", 0.3333, 0.6667, 0.223], ["Si", 0.3333, 0.1667, 0.223], ["Si", 0.5, 0.5, 0.223], ["Si", 0.6667, 0.8333, 0.223], ["Si", 0.5, 1.0, 0.223], ["Si", 0.6667, 0.3333, 0.223], ["Si", 0.8333, 0.6667, 0.223], ["Si", 0.8333, 0.1667, 0.223], ["C", 0.1667, 0.6667, 0.237], ["C", 0.3333, 0.0, 0.237], ["C", 0.1667, 0.1667, 0.237], ["C", 0.3333, 0.5, 0.237], ["C", 0.5, 0.8333, 0.237], ["C", 0.5, 0.3333, 0.237], ["C", 0.6667, 0.6667, 0.237], ["C", 0.8333, 0.0, 0.237], ["C", 0.6667, 0.1667, 0.237], ["C", 0.8333, 0.5, 0.237], ["C", 0.0, 0.8333, 0.237], ["C", 0.0, 0.3333, 0.237], ["H", 0.1667, 0.6667, 0.2607], ["H", 0.3333, 0.0, 0.2607], ["H", 0.1667, 0.1667, 0.2607], ["H", 0.3333, 0.5, 0.2607], ["H", 0.5, 0.8333, 0.2607], ["H", 0.5, 0.3333, 0.2607], ["H", 0.6667, 0.6667, 0.2607], ["H", 0.8333, 0.0, 0.2607], ["H", 0.6667, 0.1667, 0.2607], ["H", 0.8333, 0.5, 0.2607], ["H", 0.0, 0.8333, 0.2607], ["H", 0.0, 0.3333, 0.2607], ["O", 0.8287, 0.6789, 0.6432], ["Y", 0.1244, 0.4581, 0.6718], ["O", 0.9216, 0.7882, 0.8309], ["O", 0.7641, 0.7096, 0.778], ["O", 0.8117, 0.1422, 0.9624], ["O", 0.8893, 0.6242, 0.7178], ["Be", 0.874, 0.1372, 0.8359], ["O", 0.5956, 0.3536, 0.9067], ["O", 0.5634, 0.6546, 0.6932], ["O", 0.0293, 0.0403, 0.9636], ["Be", 0.201, 0.2354, 0.8309], ["O", 0.8065, 0.3133, 0.8963], ["Y", 0.0674, 0.0252, 0.7333], ["O", 0.2206, 0.1804, 0.6924], ["O", 0.3015, 0.4545, 0.7027], ["Be", 0.0477, 0.5242, 0.7806], ["Be", 0.8823, 0.4815, 0.7254], ["O", 0.6603, 0.8214, 0.6436], ["Be", 0.3294, 0.4944, 0.9488], ["Y", 0.8106, 0.8465, 0.87], ["Y", 0.6581, 0.9323, 0.932], ["O", 0.5524, 0.4256, 0.7299], ["O", 0.3171, 0.9972, 0.9123], ["O", 0.3263, 0.659, 0.6446], ["O", 0.3973, 0.9584, 0.8104], ["O", 0.9857, 0.4964, 0.6434], ["O", 0.1698, 0.3144, 0.6428], ["O", 0.0096, 0.2424, 0.7005], ["O", 0.4635, 0.1611, 0.698], ["Be", 0.296, 0.0824, 0.6957], ["Y", 0.1571, 0.7348, 0.735], ["O", 0.1576, 0.8327, 0.963], ["O", 0.6426, 0.3429, 0.6443], ["O", 0.2757, 0.31, 0.8627], ["Y", 0.3824, 0.4016, 0.766], ["O", 0.2467, 0.3746, 0.8073], ["Y", 0.9683, 0.8448, 0.9355], ["Be", 0.2186, 0.3508, 0.893], ["Be", 0.0839, 0.7858, 0.8834], ["O", 0.8873, 0.0246, 0.7567], ["O", 0.3198, 0.1731, 0.9654], ["O", 0.775, 0.3214, 0.7167], ["Be", 0.5763, 0.6707, 0.6591], ["O", 0.4933, 0.9841, 0.9618], ["Y", 0.4253, 0.5262, 0.8392], ["O", 0.3259, 0.6414, 0.9621], ["O", 0.5192, 0.4315, 0.8092], ["O", 0.0684, 0.354, 0.8881], ["Y", 0.4807, 0.1651, 0.9388], ["Y", 0.8886, 0.9286, 0.7984], ["O", 0.0043, 0.4979, 0.7459], ["Be", 0.9246, 0.3247, 0.8737], ["Y", 0.9818, 0.2242, 0.9279], ["Y", 0.4462, 0.8152, 0.7799], ["O", 0.1656, 0.2585, 0.746], ["O", 0.6485, 0.0011, 0.6967], ["Be", 0.2419, 0.0761, 0.7901], ["Be", 0.651, 0.2748, 0.8849], ["O", 0.8691, 0.2798, 0.8411], ["O", 0.6707, 0.331, 0.9643], ["Be", 0.1764, 0.2944, 0.7117], ["Y", 0.4601, 0.3716, 0.6798], ["O", 0.2103, 0.8226, 0.8615], ["Be", 0.5587, 0.9576, 0.7252], ["Y", 0.4589, 0.9029, 0.8555], ["Y", 0.8491, 0.4806, 0.9326], ["Y", 0.9052, 0.2327, 0.7441], ["Y", 0.2735, 0.778, 0.9289], ["O", 0.2488, 0.1134, 0.8244], ["O", 0.8268, 0.1649, 0.6442], ["O", 0.0358, 0.6824, 0.9103], ["Y", 0.8297, 0.9934, 0.6736], ["O", 0.7114, 0.3263, 0.7953], ["O", 0.0244, 0.1607, 0.8232], ["O", 0.5066, 0.5227, 0.6425], ["O", 0.7611, 0.9739, 0.8352], ["Y", 0.5719, 0.2325, 0.7441], ["O", 0.6847, 0.8207, 0.966], ["Be", 0.4323, 0.5952, 0.7158], ["O", 0.3234, 0.1845, 0.6431], ["O", 0.1478, 0.6568, 0.6915], ["Y", 0.9937, 0.7485, 0.6751], ["O", 0.1843, 0.332, 0.9635], ["O", 0.1909, 0.9287, 0.7068], ["O", 0.9603, 0.5527, 0.8083], ["O", 0.3962, 0.8333, 0.7257], ["O", 0.6309, 0.6108, 0.8621], ["O", 0.9985, 0.4759, 0.9622], ["O", 0.8926, 0.8713, 0.7031], ["O", 0.6099, 0.045, 0.7542], ["Y", 0.7161, 0.6753, 0.7308], ["Y", 0.1321, 0.7931, 0.8157], ["Be", 0.0834, 0.3037, 0.8045], ["Y", 0.672, 0.1977, 0.6722], ["O", 0.0227, 0.0233, 0.6443], ["O", 0.5368, 0.1576, 0.8634], ["O", 0.1071, 0.94, 0.7774], ["O", 0.4468, 0.7316, 0.8254], ["O", 0.472, 0.6315, 0.7495], ["Y", 0.2449, 0.0894, 0.8789], ["Be", 0.8689, 0.3644, 0.8105], ["Be", 0.1915, 0.1853, 0.9507], ["O", 0.0314, 0.8998, 0.8867], ["O", 0.7503, 0.7529, 0.9142], ["O", 0.2051, 0.6864, 0.7804], ["O", 0.837, 0.6477, 0.9627], ["O", 0.3373, 0.4864, 0.9129], ["O", 0.1775, 0.1943, 0.9157], ["Be", 0.174, 0.169, 0.655], ["O", 0.4736, 0.8386, 0.9009], ["O", 0.1819, 0.8414, 0.644], ["Y", 0.357, 0.8393, 0.674], ["O", 0.8407, 0.0343, 0.9028], ["Y", 0.5639, 0.5428, 0.9124], ["Y", 0.7575, 0.5695, 0.8125], ["Y", 0.5013, 0.2025, 0.8172], ["O", 0.478, 0.4976, 0.962], ["O", 0.5039, 0.0107, 0.6435], ["O", 0.9886, 0.3498, 0.7889], ["O", 0.3778, 0.1794, 0.7719]]}, "definitions": "The barrier for holes is the channel's valence edge less the insulator's, and that for electrons is the insulator's conduction edge less the channel's. By our own rule, the glass's valence edge passes over one filled level for every 20 anions, which in oxides usually puts it 0.2 to 0.7 eV under the highest, and with nitrogen can put it further. Its conduction edge passes over up to as many empty levels that are spread over fewer than ten atoms.", "run_times": ["r²SCAN and HSE06 on the channel's crystal (8 atoms): 8 s on 16 vCPUs (Intel Xeon).", "melt, quench and vibrations of the glass with PET-MAD, 6 runs (115 atoms): 3,031 to 3,134 s each on 4 vCPUs (AMD EPYC).", "r²SCAN relaxation of the glass in the DFT code, 6 runs (115 atoms): 94 to 575 s each on 16 vCPUs (AMD EPYC, Intel Xeon).", "levels of the glass in the DFT code, once with HSE06 and twice with dielectric-dependent PBE0, 6 runs (115 atoms): 187 to 398 s each on 16 vCPUs (AMD EPYC, Intel Xeon).", "melt and quench of the insulator on the channel with PET-MAD, 10 runs (288 atoms): 1,292 to 1,453 s each on 16 vCPUs (AMD EPYC).", "r²SCAN relaxation of the stack in the DFT code, 10 runs (384 atoms): 133 to 909 s each on 16 vCPUs (AMD EPYC, Intel Xeon)."]}